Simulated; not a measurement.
{"material": "ErH₂ on β-Ga₂O₃(001)", "family": "contacts to zinc oxide and gallium oxide", "design": {"semiconductor": "beta-Ga2O3", "face": "(001)", "contact": "ErH2"}, "name": "ErH₂ on β-Ga₂O₃(001)", "semiconductor": "beta-Ga2O3", "semiconductor_face": "(001)", "contact": "ErH2", "contact_structure": "relaxed from COD 9009012", "contact_space_group": "Fm-3m", "spin": "none, so any magnetic order is left out", "terminating_element": null, "segregated_element": null, "method": "Periodic cells of alternating semiconductor and contact, each with two interfaces and its own orientation of the contact, which takes the strain. The learned potential PET-MAD chose each cell's endings and arrangement. The DFT code then relaxed all but the semiconductor's middle in r²SCAN (PAW, 480 eV). That build's own runs of the bulk crystals set its energies and levels against tables of the crystals' lattices, energies of formation and HSE06 band edges. A barrier joins r²SCAN's Fermi level to the bulk's HSE06 band edges through the electrostatic potential in that middle. It and the interface energy are means of the cell's two interfaces. The interface energy is against the bulk semiconductor and the strained contact, whose strain energy is the learned potential's, at the chemical potentials given, which are in the middle of any range that is left free, and against the pure element for any added atoms. That with no reservoir has each cell at the potentials that favour it least, of those that the two crystals allow. A relaxation has settled once its forces are under 0.12 eV/Å and the next step promises under 0.03 eV, or once they are under 0.35 eV/Å and two steps have gained under 0.03 eV.", "check_against_measurements": {"summary": "This method failed its comparison with measurements on such contacts. Against published electron barriers of 28 contacts on ZnO and β-Ga₂O₃, it was 0.57 eV off (root mean square), and 0.28 eV too low on average. The difference between two contacts was 0.75 eV off, which is worse than the 0.25 eV of predicting none, as it makes barriers vary with the metal far more than measured ones do. Compounds and interface energies are unchecked. That comparison came before the search was made to favour stoichiometric faces, and a rerun of most of its cases was still worse than predicting none. The calculated gaps of ZnO and β-Ga₂O₃ are only 2.50 and 4.19 eV, against a measured 3.35 (as quoted in Allen's thesis, University of Canterbury, 2008) and 4.88 (as quoted by Mock et al., Physical Review B 96, 245205, 2017), so hole barriers are probably too low. So these values are this method's, and aren't known to be a real contact's.", "properties": {}}, "notes": ["the 4f electrons of Er are held in the core, as for a trivalent atom", "every interface is clean and at 0 K; the search lets the outer 3 to 4 Å of each crystal mix, which for a reactive metal can take up most or all of the contact, as that may be only 11 Å thick", "the search is short and can miss the lowest arrangement, and the barriers have no image lowering or band bending", "the k-mesh is shifted to leave out the zone's centre, so states at a band's very edge aren't sampled; a negative barrier means that the Fermi level lies in the band, and its size is rough", "the learned potential was given Y in place of Er", "in choosing the cells, any more or less O than a stoichiometric face has was priced at whichever end of the semiconductor's range of chemical potentials favours it least"], "caution": "Some of these results are doubtful; see the notes after them.", "electron_barrier_eV": -0.28, "hole_barrier_eV": 4.46, "hse06_band_gap_eV": 4.19, "interface_energy_J_per_m2": -3.6, "interface_energy_with_no_reservoir_J_per_m2": -0.91, "values_are": "means over the cells", "cells_without_a_result": 0, "barrier_standard_error_eV": 0.19, "barrier_standard_error_is": "from the 0.27 eV by which such a contact's cells usually scatter", "chemical_potentials_against_the_elements_eV": {"Ga": -2.61, "O": -1.74, "Er": -1.17, "H": -0.59}, "cells": [{"contact_face": "(110)", "contact_strains_percent": [6.2, -4.7], "area_angstrom2": 37.2, "formula": "H23Er15Ga32O54", "electron_barrier_eV": -0.12, "hole_barrier_eV": 4.3, "interface_energy_J_per_m2": -3.65, "rough_electron_barriers_at_the_semiconductors_upper_and_lower_faces_from_the_field_in_its_middle_eV": [0.15, -0.38], "k_mesh": [4, 4, 1], "largest_force_eV_per_angstrom": 0.085, "relaxation_settled": true, "thickest_mixed_layer_angstrom": 2.0, "contact_atoms": 38, "contact_atoms_over_3.6_angstrom_from_the_semiconductors": 12, "structure_from_the_learned_potential": {"lattice_angstrom": [[-6.077, 0.0, 0.0], [1.519, -6.128, 0.0], [1.776, 1.091, 37.372]], "species": ["H", "H", "Er", "H", "H", "H", "Er", "H", "O", "Er", "H", "O", "Er", "O", "Er", "O", "O", "Ga", "Ga", "O", "O", "Ga", "Ga", "O", "O", "O", "O", "Ga", "Ga", "O", "O", "Ga", "Ga", "O", "O", "O", "O", "Ga", "Ga", "O", "O", "Ga", "Ga", "O", "O", "O", "O", "Ga", "Ga", "O", "O", "Ga", "Ga", "O", "O", "O", "O", "Ga", "Ga", "O", "O", "Ga", "Ga", "O", "O", "O", "O", "Ga", "Ga", "O", "O", "Ga", "Ga", "O", "O", "O", "O", "Ga", "Ga", "O", "O", "Ga", "Ga", "O", "O", "O", "O", "Ga", "Ga", "O", "O", "Ga", "Ga", "O", "O", "Er", "O", "Er", "H", "O", "Er", "O", "H", "Er", "H", "H", "Er", "Er", "H", "H", "H", "H", "Er", "Er", "H", "H", "H", "H", "Er", "Er", "H", "H", "H", "H"], "cartesian_positions_angstrom": [[-1.188, -1.145, -16.907], [-2.894, -4.696, -15.857], [-2.476, -2.468, -15.718], [-0.507, -3.392, -15.644], [-2.572, -0.147, -15.635], [-5.085, -1.298, -15.592], [1.111, -5.676, -15.429], [-4.455, -3.356, -15.431], [-1.285, -1.424, -14.116], [0.497, -2.509, -13.714], [-4.727, -0.248, -13.518], [0.416, -4.763, -13.483], [-2.464, -0.492, -12.474], [-3.279, -2.631, -12.091], [-4.064, -4.848, -11.967], [-2.495, -5.956, -11.01], [0.328, -5.956, -10.804], [-0.004, -2.542, -10.585], [-2.983, -2.74, -10.149], [-4.44, -3.877, -9.961], [-1.419, -3.678, -9.902], [-1.457, -5.546, -9.492], [-4.611, -5.67, -9.234], [-2.974, -1.38, -8.904], [0.069, -1.424, -8.863], [-2.994, -5.494, -8.153], [-0.042, -5.486, -8.086], [-4.548, -1.315, -7.455], [-1.52, -1.316, -7.418], [-4.538, -3.224, -7.205], [-1.53, -3.2, -7.146], [-3.03, -4.186, -6.781], [0.0, -4.122, -6.773], [0.008, -0.945, -6.296], [-3.048, -0.953, -6.298], [-3.04, -4.665, -5.043], [0.002, -4.649, -5.046], [0.0, -1.377, -4.484], [-3.038, -1.377, -4.484], [-4.557, -2.371, -4.196], [-1.519, -2.371, -4.196], [-4.557, -4.28, -3.866], [-1.519, -4.28, -3.866], [0.0, -0.043, -3.178], [-3.038, -0.043, -3.178], [-3.038, -4.115, -2.462], [0.0, -4.115, -2.462], [-3.038, -6.005, -1.775], [0.0, -6.005, -1.775], [-4.557, -1.787, -1.445], [-1.519, -1.787, -1.445], [-3.038, -2.78, -1.156], [0.0, -2.78, -1.156], [-4.557, -5.652, -0.616], [-1.519, -5.652, -0.616], [-3.038, -3.248, 0.616], [0.0, -3.248, 0.616], [-4.557, -6.119, 1.156], [-1.519, -6.119, 1.156], [-4.557, -0.985, 1.445], [-1.519, -0.985, 1.445], [-4.557, -2.894, 1.775], [-1.519, -2.894, 1.775], [-4.557, -4.785, 2.462], [-1.519, -4.785, 2.462], [-3.038, -2.729, 3.178], [0.0, -2.729, 3.178], [-3.038, -4.619, 3.866], [0.0, -4.619, 3.866], [-4.557, -0.401, 4.196], [-1.519, -0.401, 4.196], [-3.038, -1.394, 4.484], [0.0, -1.394, 4.484], [-4.56, -4.252, 5.052], [-1.515, -4.254, 5.041], [-3.039, -1.874, 6.258], [0.002, -1.84, 6.286], [-1.514, -4.731, 6.797], [-4.549, -4.722, 6.814], [-3.031, -5.726, 7.096], [0.005, -5.711, 7.174], [-1.539, -1.498, 7.389], [-4.534, -1.5, 7.408], [-1.494, -3.377, 8.097], [-4.568, -3.38, 8.153], [-3.009, -1.391, 8.83], [0.04, -1.328, 8.9], [-0.023, -3.193, 9.375], [-2.984, -3.214, 9.637], [-3.0, -5.1, 9.728], [0.061, -5.093, 9.898], [-5.993, 0.04, 10.116], [-3.04, -0.097, 10.228], [-1.407, -3.06, 10.807], [-4.528, -2.985, 10.975], [-0.109, -4.356, 12.048], [-6.077, -0.099, 12.052], [-4.182, -1.392, 12.453], [0.145, -2.623, 13.351], [-1.235, -5.492, 13.667], [-1.052, -0.966, 14.005], [-2.92, -2.282, 14.043], [1.002, -4.908, 14.299], [-3.009, -4.476, 14.426], [-5.003, -0.599, 14.437], [-2.036, -3.343, 16.178], [-3.86, -1.524, 16.128], [-0.124, -4.454, 16.166], [-4.164, -3.753, 16.188], [-1.774, -0.577, 16.084], [0.102, -2.19, 16.008], [-2.217, -5.467, 16.216], [-3.061, -4.477, 17.973], [-0.81, -1.433, 17.922], [-4.794, -0.661, 18.003], [-0.97, -3.684, 18.068], [0.891, -5.285, 17.959], [-2.929, -2.191, 18.069], [-3.856, -1.388, 19.948], [-0.02, -4.495, 19.881], [-3.949, -3.695, 19.935], [-1.732, -0.665, 19.835], [0.11, -2.24, 19.758], [-2.085, -5.233, 19.778]]}, "structure_relaxed_in_r2scan": {"lattice_angstrom": [[-6.077, 0.0, 0.0], [1.519, -6.128, 0.0], [2.028, 1.036, 36.958]], "species": ["H", "H", "Er", "H", "H", "H", "Er", "H", "O", "Er", "H", "O", "Er", "O", "Er", "O", "O", "Ga", "Ga", "O", "O", "Ga", "Ga", "O", "O", "O", "O", "Ga", "Ga", "O", "O", "Ga", "Ga", "O", "O", "O", "O", "Ga", "Ga", "O", "O", "Ga", "Ga", "O", "O", "O", "O", "Ga", "Ga", "O", "O", "Ga", "Ga", "O", "O", "O", "O", "Ga", "Ga", "O", "O", "Ga", "Ga", "O", "O", "O", "O", "Ga", "Ga", "O", "O", "Ga", "Ga", "O", "O", "O", "O", "Ga", "Ga", "O", "O", "Ga", "Ga", "O", "O", "O", "O", "Ga", "Ga", "O", "O", "Ga", "Ga", "O", "O", "Er", "O", "Er", "H", "O", "Er", "O", "H", "Er", "H", "H", "Er", "Er", "H", "H", "H", "H", "Er", "Er", "H", "H", "H", "H", "Er", "Er", "H", "H", "H", "H"], "cartesian_positions_angstrom": [[-1.415, -1.115, -16.787], [-3.144, -4.604, -15.537], [-2.749, -2.361, -15.619], [-0.812, -3.264, -15.518], [-2.836, -0.084, -15.57], [-5.44, -1.202, -15.473], [0.812, -5.63, -15.367], [-4.738, -3.231, -15.437], [-1.562, -1.328, -14.018], [0.176, -2.467, -13.753], [-4.886, -0.374, -13.292], [0.252, -4.69, -13.419], [-2.687, -0.445, -12.422], [-3.178, -2.583, -11.921], [-4.176, -4.702, -12.02], [-2.726, -5.872, -10.842], [0.198, -5.947, -10.786], [0.044, -2.618, -10.528], [-2.934, -2.791, -10.076], [-4.449, -3.881, -9.92], [-1.368, -3.695, -9.776], [-1.395, -5.566, -9.493], [-4.5, -5.724, -9.349], [-2.952, -1.399, -8.847], [0.109, -1.446, -8.852], [-2.958, -5.506, -8.102], [0.058, -5.516, -8.083], [-4.507, -1.295, -7.445], [-1.474, -1.303, -7.425], [-4.503, -3.202, -7.13], [-1.488, -3.188, -7.064], [-2.996, -4.186, -6.78], [0.042, -4.152, -6.799], [0.041, -0.94, -6.271], [-3.006, -0.938, -6.269], [-3.033, -4.649, -5.016], [0.011, -4.634, -5.029], [0.0, -1.377, -4.484], [-3.038, -1.377, -4.484], [-4.557, -2.371, -4.196], [-1.519, -2.371, -4.196], [-4.557, -4.28, -3.866], [-1.519, -4.28, -3.866], [0.0, -0.043, -3.178], [-3.038, -0.043, -3.178], [-3.038, -4.115, -2.462], [0.0, -4.115, -2.462], [-3.038, -6.005, -1.775], [0.0, -6.005, -1.775], [-4.557, -1.787, -1.445], [-1.519, -1.787, -1.445], [-3.038, -2.78, -1.156], [0.0, -2.78, -1.156], [-4.557, -5.652, -0.616], [-1.519, -5.652, -0.616], [-3.038, -3.248, 0.616], [0.0, -3.248, 0.616], [-4.557, -6.119, 1.156], [-1.519, -6.119, 1.156], [-4.557, -0.985, 1.445], [-1.519, -0.985, 1.445], [-4.557, -2.894, 1.775], [-1.519, -2.894, 1.775], [-4.557, -4.785, 2.462], [-1.519, -4.785, 2.462], [-3.038, -2.729, 3.178], [0.0, -2.729, 3.178], [-3.038, -4.619, 3.866], [0.0, -4.619, 3.866], [-4.557, -0.401, 4.196], [-1.519, -0.401, 4.196], [-3.038, -1.394, 4.484], [0.0, -1.394, 4.484], [-4.559, -4.275, 5.034], [-1.514, -4.275, 5.026], [-3.034, -1.889, 6.238], [0.01, -1.844, 6.265], [-1.508, -4.74, 6.807], [-4.546, -4.737, 6.819], [-3.025, -5.741, 7.064], [0.01, -5.735, 7.127], [-1.529, -1.526, 7.4], [-4.527, -1.521, 7.416], [-1.47, -3.389, 8.082], [-4.579, -3.391, 8.125], [-3.004, -1.402, 8.791], [0.035, -1.325, 8.868], [-0.002, -3.195, 9.407], [-2.981, -3.213, 9.688], [-3.014, -5.104, 9.733], [0.034, -5.106, 9.918], [-6.014, 0.031, 10.129], [-3.052, -0.117, 10.214], [-1.394, -3.074, 10.784], [-4.556, -2.961, 10.916], [-0.085, -4.341, 12.077], [-6.123, -0.102, 12.018], [-4.219, -1.369, 12.472], [0.111, -2.545, 13.227], [-1.298, -5.506, 13.491], [-1.092, -0.944, 13.994], [-2.898, -2.296, 13.911], [0.979, -4.778, 14.137], [-3.018, -4.471, 14.392], [-5.021, -0.598, 14.312], [-2.019, -3.362, 16.036], [-3.99, -1.476, 16.042], [-0.069, -4.471, 16.15], [-4.17, -3.686, 16.046], [-1.9, -0.603, 15.984], [0.011, -2.206, 15.819], [-2.204, -5.453, 16.11], [-3.101, -4.466, 17.789], [-0.857, -1.424, 17.725], [-4.84, -0.624, 17.861], [-1.047, -3.673, 17.877], [0.858, -5.279, 17.862], [-2.93, -2.188, 17.853], [-3.854, -1.406, 19.692], [-0.127, -4.404, 19.644], [-4.043, -3.702, 19.715], [-1.777, -0.615, 19.59], [0.039, -2.216, 19.552], [-2.128, -5.201, 19.587]]}}, {"contact_face": "(111)", "contact_strains_percent": [5.3, -5.8], "area_angstrom2": 55.9, "formula": "H50Er25Ga48O81", "electron_barrier_eV": -0.44, "hole_barrier_eV": 4.62, "interface_energy_J_per_m2": -3.55, "rough_electron_barriers_at_the_semiconductors_upper_and_lower_faces_from_the_field_in_its_middle_eV": [-0.51, -0.36], "k_mesh": [4, 4, 1], "largest_force_eV_per_angstrom": 0.11, "relaxation_settled": true, "thickest_mixed_layer_angstrom": 1.1, "contact_atoms": 75, "contact_atoms_over_3.6_angstrom_from_the_semiconductors": 37, "structure_from_the_learned_potential": {"lattice_angstrom": [[-1.519, 6.128, 0.0], [-9.115, 0.0, 0.0], [4.908, -2.252, 38.203]], "species": ["H", "H", "H", "H", "H", "H", "H", "H", "H", "H", "H", "H", "H", "O", "H", "H", "Er", "Er", "Er", "Er", "Er", "O", "O", "O", "O", "O", "O", "O", "Ga", "Ga", "Ga", "O", "O", "Ga", "Ga", "Ga", "O", "O", "O", "O", "O", "O", "Ga", "Ga", "Ga", "O", "O", "O", "Ga", "Ga", "Ga", "O", "O", "O", "O", "O", "O", "Ga", "Ga", "Ga", "O", "O", "O", "Ga", "Ga", "Ga", "O", "O", "O", "O", "O", "O", "Ga", "Ga", "Ga", "O", "O", "O", "Ga", "Ga", "Ga", "O", "O", "O", "O", "O", "O", "Ga", "Ga", "Ga", "O", "O", "O", "Ga", "Ga", "Ga", "O", "O", "O", "O", "O", "O", "Ga", "Ga", "Ga", "O", "O", "O", "Ga", "Ga", "Ga", "O", "O", "O", "O", "O", "O", "Ga", "Ga", "Ga", "O", "O", "O", "Ga", "Ga", "Ga", "O", "O", "O", "O", "O", "O", "Ga", "Ga", "Ga", "O", "O", "O", "Ga", "Ga", "Ga", "O", "O", "O", "O", "O", "O", "Er", "Er", "Er", "Er", "Er", "O", "H", "O", "H", "H", "H", "H", "H", "H", "H", "H", "H", "Er", "Er", "Er", "Er", "Er", "H", "H", "H", "H", "H", "H", "H", "H", "H", "H", "H", "Er", "Er", "Er", "Er", "Er", "H", "H", "H", "H", "H", "H", "H", "H", "H", "H", "H", "H", "H", "H", "Er", "Er", "Er", "Er", "Er"], "cartesian_positions_angstrom": [[-4.159, 0.902, -19.748], [-6.083, 1.297, -20.7], [0.582, 3.771, -20.346], [-6.398, 3.166, -15.456], [-0.659, 1.933, -15.358], [-2.992, 4.622, -15.19], [-8.882, 5.81, -15.178], [-4.037, 0.751, -14.952], [-4.481, 3.177, -14.621], [-7.386, 4.762, -14.238], [-7.976, 2.117, -14.048], [-9.68, 3.941, -14.012], [-5.078, 5.13, -13.628], [-2.406, 2.328, -13.559], [-0.133, 0.047, -13.566], [-5.913, 1.053, -13.477], [-6.28, 3.238, -13.276], [-3.037, 4.475, -12.964], [-8.847, 5.484, -12.714], [-3.814, 0.972, -12.61], [-0.514, 2.086, -12.549], [-4.544, 3.166, -11.945], [-7.843, 3.67, -11.855], [-1.379, 4.03, -11.67], [-1.972, 0.222, -11.488], [-4.7, 0.125, -10.781], [-7.705, 0.258, -10.754], [-9.262, 2.251, -10.074], [-4.623, 3.215, -10.085], [-7.701, 3.306, -10.056], [-1.618, 3.37, -9.971], [-3.058, 2.266, -9.914], [-6.187, 2.337, -9.816], [-3.079, 0.352, -9.68], [-6.125, 0.422, -9.556], [-9.013, 0.477, -9.377], [-4.506, 4.676, -8.975], [-7.697, 4.681, -8.856], [-1.544, 4.736, -8.807], [-1.525, 0.604, -8.26], [-4.586, 0.582, -8.161], [-7.593, 0.634, -8.07], [-6.08, 4.881, -7.41], [-3.041, 4.85, -7.408], [-9.115, 4.86, -7.352], [-9.123, 2.915, -7.267], [-3.042, 2.929, -7.231], [-6.053, 2.969, -7.177], [-1.533, 1.925, -6.837], [-4.555, 1.928, -6.83], [-7.579, 2.008, -6.778], [-1.536, 5.21, -6.277], [-7.589, 5.194, -6.275], [-4.543, 5.21, -6.311], [-7.595, 1.49, -5.056], [-4.561, 1.471, -5.077], [-1.518, 1.492, -5.084], [-1.519, 4.751, -4.484], [-7.596, 4.751, -4.484], [-4.557, 4.751, -4.484], [-9.115, 3.757, -4.196], [-6.076, 3.757, -4.196], [-3.038, 3.757, -4.196], [-9.115, 1.848, -3.866], [-6.076, 1.848, -3.866], [-3.038, 1.848, -3.866], [-1.519, 6.085, -3.178], [-7.596, 6.085, -3.178], [-4.557, 6.085, -3.178], [-7.596, 2.013, -2.462], [-4.557, 2.013, -2.462], [-1.519, 2.013, -2.462], [-7.596, 0.123, -1.775], [-4.557, 0.123, -1.775], [-1.519, 0.123, -1.775], [-9.115, 4.341, -1.445], [-6.076, 4.341, -1.445], [-3.038, 4.341, -1.445], [-7.596, 3.348, -1.156], [-4.557, 3.348, -1.156], [-1.519, 3.348, -1.156], [-9.115, 0.476, -0.616], [-6.076, 0.476, -0.616], [-3.038, 0.476, -0.616], [-7.596, 2.88, 0.616], [-4.557, 2.88, 0.616], [-1.519, 2.88, 0.616], [-9.115, 0.008, 1.156], [-6.076, 0.008, 1.156], [-3.038, 0.008, 1.156], [-9.115, 5.143, 1.445], [-6.076, 5.143, 1.445], [-3.038, 5.143, 1.445], [-9.115, 3.233, 1.775], [-6.076, 3.233, 1.775], [-3.038, 3.233, 1.775], [-9.115, 1.343, 2.462], [-6.076, 1.343, 2.462], [-3.038, 1.343, 2.462], [-7.596, 3.399, 3.178], [-4.557, 3.399, 3.178], [-1.519, 3.399, 3.178], [-7.596, 1.509, 3.866], [-4.557, 1.509, 3.866], [-1.519, 1.509, 3.866], [-9.115, 5.727, 4.196], [-6.076, 5.727, 4.196], [-3.038, 5.727, 4.196], [-7.596, 4.734, 4.484], [-4.557, 4.734, 4.484], [-1.519, 4.734, 4.484], [-9.114, 1.879, 5.057], [-6.077, 1.86, 5.063], [-3.039, 1.872, 5.084], [-7.584, 4.3, 6.277], [-4.554, 4.307, 6.308], [-1.539, 4.293, 6.309], [-9.111, 1.377, 6.781], [-6.084, 1.372, 6.793], [-3.036, 1.423, 6.834], [-7.605, 0.402, 7.18], [-1.52, 0.452, 7.265], [-4.551, 0.455, 7.276], [-9.098, 4.633, 7.381], [-6.089, 4.649, 7.406], [-3.045, 4.655, 7.438], [-9.078, 2.75, 8.088], [-6.094, 2.74, 8.101], [-3.045, 2.721, 8.292], [-4.519, 4.76, 8.892], [-7.572, 4.815, 8.889], [-1.591, 4.778, 8.934], [-1.392, 2.886, 9.381], [-4.71, 2.874, 9.447], [-7.601, 2.935, 9.602], [-7.559, 1.001, 9.919], [-1.53, 1.082, 10.028], [-4.488, 1.093, 10.105], [-4.534, 6.111, 10.119], [-10.612, 6.162, 10.132], [-7.544, 6.153, 10.166], [-9.154, 3.225, 10.699], [-6.074, 3.175, 10.751], [-4.72, 5.462, 11.812], [-1.622, 6.068, 11.975], [-7.408, 5.75, 11.971], [-2.833, 2.855, 12.034], [-0.795, 2.191, 12.529], [-6.486, 3.866, 12.802], [-3.98, 1.16, 12.971], [-3.114, 4.781, 13.095], [-7.493, 0.03, 13.328], [-7.846, 2.205, 13.47], [-1.033, 4.212, 13.786], [-1.998, 0.827, 13.826], [-4.621, 3.178, 13.846], [-5.594, 5.378, 14.16], [-5.875, 1.025, 14.478], [-7.935, 4.674, 14.492], [-8.958, 0.233, 15.022], [-3.038, 4.674, 15.272], [-3.867, 1.314, 15.37], [-6.252, 3.628, 15.428], [-9.707, 2.558, 15.481], [-4.334, 3.214, 16.305], [-1.826, 0.803, 16.05], [-10.123, 4.551, 16.246], [-7.685, 2.055, 15.909], [-6.758, 5.721, 15.998], [-8.745, 6.164, 16.117], [-8.962, 0.67, 16.992], [-8.061, 4.084, 16.898], [-5.738, 1.672, 16.873], [-4.798, 5.34, 16.816], [-2.297, 2.881, 16.844], [-4.066, 3.512, 18.374], [-1.808, 0.936, 18.515], [-9.876, 4.484, 20.96], [-7.49, 2.01, 18.309], [-6.825, 5.853, 18.233], [-5.534, 1.768, 19.193], [-4.707, 5.416, 19.109], [-2.232, 2.929, 19.207], [-8.931, 0.609, 19.128], [-7.98, 4.159, 19.169], [-2.716, 5.076, 19.97], [-9.49, 2.665, 18.094], [-8.441, 6.307, 20.04], [-6.427, 5.174, 20.362], [-3.538, 1.301, 20.12], [-8.498, 8.894, 20.433], [-4.539, 3.494, 20.352], [-6.058, 3.746, 18.283], [-9.375, 2.492, 20.097], [-5.492, 1.658, 21.538], [-4.495, 5.542, 21.512], [-2.218, 2.903, 21.482], [-8.864, 0.626, 21.384], [-7.923, 4.275, 21.79], [-8.445, 6.264, 22.394], [-5.89, 3.863, 22.03], [-3.536, 1.35, 22.408], [-2.52, 5.005, 22.143], [-9.267, 2.665, 22.22]]}, "structure_relaxed_in_r2scan": {"lattice_angstrom": [[-1.519, 6.128, 0.0], [-9.115, 0.0, 0.0], [4.873, -2.297, 37.825]], "species": ["H", "H", "H", "H", "H", "H", "H", "H", "H", "H", "H", "H", "H", "O", "H", "H", "Er", "Er", "Er", "Er", "Er", "O", "O", "O", "O", "O", "O", "O", "Ga", "Ga", "Ga", "O", "O", "Ga", "Ga", "Ga", "O", "O", "O", "O", "O", "O", "Ga", "Ga", "Ga", "O", "O", "O", "Ga", "Ga", "Ga", "O", "O", "O", "O", "O", "O", "Ga", "Ga", "Ga", "O", "O", "O", "Ga", "Ga", "Ga", "O", "O", "O", "O", "O", "O", "Ga", "Ga", "Ga", "O", "O", "O", "Ga", "Ga", "Ga", "O", "O", "O", "O", "O", "O", "Ga", "Ga", "Ga", "O", "O", "O", "Ga", "Ga", "Ga", "O", "O", "O", "O", "O", "O", "Ga", "Ga", "Ga", "O", "O", "O", "Ga", "Ga", "Ga", "O", "O", "O", "O", "O", "O", "Ga", "Ga", "Ga", "O", "O", "O", "Ga", "Ga", "Ga", "O", "O", "O", "O", "O", "O", "Ga", "Ga", "Ga", "O", "O", "O", "Ga", "Ga", "Ga", "O", "O", "O", "O", "O", "O", "Er", "Er", "Er", "Er", "Er", "O", "H", "O", "H", "H", "H", "H", "H", "H", "H", "H", "H", "Er", "Er", "Er", "Er", "Er", "H", "H", "H", "H", "H", "H", "H", "H", "H", "H", "H", "Er", "Er", "Er", "Er", "Er", "H", "H", "H", "H", "H", "H", "H", "H", "H", "H", "H", "H", "H", "H", "Er", "Er", "Er", "Er", "Er"], "cartesian_positions_angstrom": [[-4.225, 0.825, -19.55], [-6.183, 1.236, -20.709], [0.487, 3.861, -20.254], [-6.392, 3.159, -15.33], [-0.649, 1.971, -15.227], [-2.996, 4.622, -15.133], [-8.869, 5.838, -15.08], [-4.075, 0.786, -14.95], [-4.477, 3.245, -14.516], [-7.431, 4.687, -14.139], [-7.993, 2.207, -14.018], [-9.686, 3.978, -14.039], [-5.146, 5.143, -13.617], [-2.457, 2.426, -13.516], [-0.104, 0.07, -13.48], [-5.951, 1.073, -13.408], [-6.281, 3.224, -13.211], [-3.092, 4.53, -12.957], [-8.868, 5.438, -12.674], [-3.808, 0.989, -12.673], [-0.554, 2.134, -12.654], [-4.54, 3.212, -11.92], [-7.849, 3.693, -11.836], [-1.393, 4.043, -11.692], [-2.009, 0.252, -11.543], [-4.662, 0.141, -10.819], [-7.637, 0.201, -10.722], [-9.249, 2.215, -10.114], [-4.614, 3.203, -10.08], [-7.699, 3.291, -10.056], [-1.599, 3.358, -10.008], [-3.046, 2.257, -9.886], [-6.18, 2.318, -9.82], [-3.035, 0.33, -9.777], [-6.069, 0.407, -9.577], [-8.98, 0.449, -9.394], [-4.517, 4.68, -8.967], [-7.658, 4.668, -8.838], [-1.526, 4.704, -8.794], [-1.499, 0.589, -8.258], [-4.586, 0.577, -8.153], [-7.583, 0.62, -8.07], [-6.077, 4.882, -7.424], [-3.043, 4.854, -7.42], [-9.106, 4.852, -7.366], [-9.122, 2.91, -7.22], [-3.039, 2.928, -7.165], [-6.052, 2.968, -7.13], [-1.53, 1.904, -6.85], [-4.554, 1.916, -6.832], [-7.576, 1.988, -6.786], [-1.527, 5.207, -6.262], [-7.591, 5.192, -6.26], [-4.547, 5.22, -6.289], [-7.595, 1.504, -5.03], [-4.558, 1.494, -5.043], [-1.516, 1.502, -5.055], [-1.519, 4.751, -4.484], [-7.596, 4.751, -4.484], [-4.557, 4.751, -4.484], [-9.115, 3.757, -4.196], [-6.076, 3.757, -4.196], [-3.038, 3.757, -4.196], [-9.115, 1.848, -3.866], [-6.076, 1.848, -3.866], [-3.038, 1.848, -3.866], [-1.519, 6.085, -3.178], [-7.596, 6.085, -3.178], [-4.557, 6.085, -3.178], [-7.596, 2.013, -2.462], [-4.557, 2.013, -2.462], [-1.519, 2.013, -2.462], [-7.596, 0.123, -1.775], [-4.557, 0.123, -1.775], [-1.519, 0.123, -1.775], [-9.115, 4.341, -1.445], [-6.076, 4.341, -1.445], [-3.038, 4.341, -1.445], [-7.596, 3.348, -1.156], [-4.557, 3.348, -1.156], [-1.519, 3.348, -1.156], [-9.115, 0.476, -0.616], [-6.076, 0.476, -0.616], [-3.038, 0.476, -0.616], [-7.596, 2.88, 0.616], [-4.557, 2.88, 0.616], [-1.519, 2.88, 0.616], [-9.115, 0.008, 1.156], [-6.076, 0.008, 1.156], [-3.038, 0.008, 1.156], [-9.115, 5.143, 1.445], [-6.076, 5.143, 1.445], [-3.038, 5.143, 1.445], [-9.115, 3.233, 1.775], [-6.076, 3.233, 1.775], [-3.038, 3.233, 1.775], [-9.115, 1.343, 2.462], [-6.076, 1.343, 2.462], [-3.038, 1.343, 2.462], [-7.596, 3.399, 3.178], [-4.557, 3.399, 3.178], [-1.519, 3.399, 3.178], [-7.596, 1.509, 3.866], [-4.557, 1.509, 3.866], [-1.519, 1.509, 3.866], [-9.115, 5.727, 4.196], [-6.076, 5.727, 4.196], [-3.038, 5.727, 4.196], [-7.596, 4.734, 4.484], [-4.557, 4.734, 4.484], [-1.519, 4.734, 4.484], [-9.115, 1.861, 5.036], [-6.076, 1.853, 5.04], [-3.041, 1.849, 5.05], [-7.596, 4.292, 6.274], [-4.562, 4.287, 6.281], [-1.529, 4.29, 6.293], [-9.121, 1.401, 6.807], [-6.086, 1.398, 6.814], [-3.045, 1.43, 6.841], [-7.605, 0.41, 7.14], [-1.528, 0.429, 7.187], [-4.563, 0.436, 7.226], [-9.104, 4.635, 7.426], [-6.092, 4.628, 7.422], [-3.048, 4.634, 7.444], [-9.106, 2.75, 8.124], [-6.102, 2.733, 8.137], [-3.05, 2.742, 8.25], [-4.566, 4.772, 8.859], [-7.585, 4.798, 8.89], [-1.562, 4.798, 8.936], [-1.419, 2.903, 9.47], [-4.712, 2.892, 9.5], [-7.616, 2.929, 9.658], [-7.558, 1.004, 9.909], [-1.56, 1.055, 9.996], [-4.507, 1.095, 10.166], [-4.553, 6.093, 10.136], [-10.625, 6.191, 10.172], [-7.561, 6.139, 10.184], [-9.151, 3.165, 10.785], [-6.099, 3.175, 10.816], [-4.713, 5.466, 11.853], [-1.589, 6.166, 12.027], [-7.473, 5.676, 11.965], [-2.745, 2.905, 12.138], [-0.742, 2.254, 12.69], [-6.458, 3.933, 12.835], [-3.928, 1.214, 12.957], [-3.05, 4.851, 13.082], [-7.446, 0.101, 13.378], [-7.769, 2.248, 13.589], [-0.937, 4.275, 13.775], [-2.026, 0.849, 13.8], [-4.632, 3.222, 13.789], [-5.539, 5.415, 14.231], [-5.67, 0.966, 14.275], [-7.857, 4.729, 14.462], [-9.185, 0.045, 14.832], [-3.016, 4.511, 15.148], [-3.86, 1.4, 15.323], [-6.287, 3.707, 15.467], [-9.753, 2.541, 15.275], [-4.35, 3.293, 16.236], [-1.844, 0.808, 15.963], [-10.146, 4.564, 16.12], [-7.762, 2.191, 15.989], [-6.774, 5.822, 15.936], [-8.789, 6.282, 15.575], [-8.927, 0.546, 16.901], [-8.085, 4.296, 16.804], [-5.795, 1.692, 16.752], [-4.821, 5.404, 16.736], [-2.316, 2.883, 16.685], [-4.06, 3.508, 18.287], [-1.76, 0.865, 18.29], [-9.84, 4.817, 20.601], [-7.555, 2.055, 18.247], [-6.717, 5.878, 18.189], [-5.593, 1.763, 19.003], [-4.669, 5.4, 19.028], [-2.207, 2.828, 18.968], [-8.895, 0.485, 19.073], [-7.954, 4.19, 19.026], [-2.691, 4.989, 19.683], [-9.465, 2.712, 17.527], [-8.392, 6.326, 19.793], [-6.4, 5.104, 20.218], [-3.604, 1.285, 19.828], [-8.39, 8.998, 20.246], [-4.356, 3.529, 20.363], [-6.046, 3.725, 18.042], [-9.305, 2.556, 19.808], [-5.497, 1.65, 21.284], [-4.575, 5.523, 21.28], [-2.164, 2.936, 21.22], [-8.803, 0.69, 21.18], [-7.975, 4.23, 21.415], [-8.485, 6.191, 22.126], [-5.961, 3.829, 21.848], [-3.523, 1.34, 22.08], [-2.599, 4.998, 21.8], [-9.263, 2.596, 21.986]]}}], "notes_on_the_results": {"notes": ["in cells 1 and 2 one or more of the contact's atoms have at least four O neighbours, as in their oxide, which the mixed layer's thickness can miss; the barrier is that of this reacted interface", "in cells 1 and 2 the two interfaces together hold much more O than the semiconductor's formula gives, as the search could add and remove atoms; a real contact with less O to draw on could have another barrier", "in each cell part of the thin contact has sheared or left its crystal's sites, and the interface energy includes what that gained", "at electron barriers under 0.31 eV the Fermi level is inside r²SCAN's own conduction band, whose electrons may hold the barrier up", "in 1 of its 2 cells the two crystals have mixed, so the interface isn't abrupt: the barrier there is that of the mixed layer found, and not of the contact's own crystal and face, and the interface energy includes the heat of that reaction, as far as this thin cell and short search let it go", "the search could add or remove atoms at the chemical potentials given, as if from a reservoir, and the interface energy includes what that gained; had the two crystals been their only source, with pure elements left over, the same cells would give −0.91 J/m², or less if those elements reacted in turn", "the valence edge is the highest level on the k-mesh, without spin–orbit coupling, so the gap and the hole barrier may be a little over this method's converged values", "the bulk lattices, and any relaxation that isn't's, with its printed forces, are from older builds, which hold a lanthanide's 4f shell in the core by other PAW files: pslibrary's, with an added f projector"]}, "run_times": ["structure search with the learned potential PET-MAD, 5 runs (124 to 267 atoms): 748 to 1,870 s each on 16 vCPUs (AMD EPYC, Intel Xeon).", "r²SCAN relaxation, 2 runs (124 to 204 atoms): 147 to 234 s each on 16 vCPUs (Intel Xeon).", "r²SCAN single point of a contact's cell (124 atoms): 43 s on 16 vCPUs (AMD EPYC).", "r²SCAN single point of the bulk semiconductor in the DFT code (10 atoms): 6 s on 16 vCPUs (AMD EPYC).", "r²SCAN single points of the bulk references in the DFT code, 6 runs (2 to 10 atoms): 3 to 10 s each on 8 vCPUs (AMD EPYC, Intel Xeon).", "r²SCAN single point of a contact's cell (204 atoms): 108 s on 32 vCPUs (Intel Xeon)."]}